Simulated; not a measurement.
{"formula": "Zn4AsPI2", "space_group": "I-4", "property": "refractive index and optical absorption", "method": {"name": "r²SCAN+rVV10 by independent particles, moved to HSE06's gap, without excitons, local fields, phonons or spin–orbit coupling", "program": "dft", "known_error": "In our tests on 54 crystals with direct gaps over 1.2 eV, it missed the refractive index measured below the gap by 3% on average, while Abbe numbers were about a quarter too high, and absorption near the edge was often only half the measured."}, "notes": ["If p, d or f levels of I form a band edge, spin–orbit coupling mixes them, which can shrink the spread between polarisations.", "The onsets share the error of HSE06's gap. In our tests on 150 semiconductors to which it gave 1 to 4 eV, HSE06 missed the measured gap by 0.3 eV on average, and was up to about 1 eV too narrow in ionic ones.", "The remaining notes are on the crystal's structure and ground state.", "The gap in r²SCAN+rVV10 is typically 20 to 30% too narrow, by our tests.", "With spin–orbit coupling a gap in r²SCAN+rVV10 is usually too narrow, so it needn't be nearer the real one than the gap without."], "caution": "Some of these results are doubtful; see the notes after them.", "values": {"refractive_index_at_long_wavelengths": 2.56, "electronic_permittivity": 6.56, "refractive_index_at_589_nm": 2.77, "refractive_index_at_589_nm_by_polarisation": {"across c": 2.77, "along c": 2.76}, "birefringence_at_long_wavelengths": 0.008, "birefringence_at_589_nm": 0.016, "abbe_number": null, "onset_of_direct_absorption_at_1_per_μm_eV": 2.64, "onset_above_band_gap_eV": 0.05, "onset_of_direct_absorption_at_10_per_μm_eV": 3.54, "direct_absorption_at_589_nm_per_μm": 0, "efficiency_of_an_ideal_solar_cell_0.5_μm_thick_by_direct_absorption_percent": 9.5}, "structure": {"cell": {"a": 5.949, "c": 11.752}, "sites": [["Zn", "8g", 0.1697, 0.2564, 0.1272], ["As", "2a", 0, 0, 0], ["P", "2c", 0, 0.5, 0.25], ["I", "2b", 0, 0, 0.5], ["I", "2d", 0, 0.5, 0.75]], "relaxed_in": "r²SCAN+rVV10", "starting_structure": "a calculated one from the Open Quantum Materials Database"}, "ground_state": {"method": "r²SCAN+rVV10", "program": "dft", "energy_above_hull_meV_per_atom": 2, "magnetic_order": "none"}, "notes_on_the_results": {"notes": ["Every transition is moved up by 0.49 eV, which makes the least direct gap 2.59 eV, as in HSE06. That is also its band gap.", "The transition across r²SCAN+rVV10's least direct gap, at Γ, is allowed: its Kane energy 2|p|²/m is 8.58 eV, as a mean over polarisations (13 across c and 0.00 along c). That is summed over the 2 transitions within about 0.03 eV of the lowest.", "Some polarisation reaches 1 per μm at 2.61 eV, and at 2.87 eV all of them do, a spread of 0.25 eV. By axis, it is first reached at 2.61 eV across c and 2.87 eV along c.", "Up to 10 eV, the mean ε₂, smoothed by 0.1 eV, has a peak of 12 at 5.6 eV.", "The mean index rises by 0.2140 from 656 to 486 nm, for an Abbe number of 8.3, which doesn't count, since the crystal absorbs at or near those wavelengths.", "Sunlight (AM1.5G) offers 5.2 mA/cm² above the band gap of 2.59 eV, of which a film 500 nm thick on a mirror, with no reflection at its front, absorbs 4.5. With only the radiative loss of a perfect absorber with that gap, a film's efficiency would be 9.5%.", "Spin–orbit coupling, which is left out, narrows the least direct gap by 0.19 eV, and may move the onsets by as much."]}, "run_times": {"this_property": ["HSE06 single point with band energies (8 atoms, 4×4×4 k-mesh, bands at 2 k-points): 31 s on 16 vCPUs (Intel Xeon).", "r²SCAN+rVV10 single point with independent-particle optics (8 atoms, 75 k-points, 90 bands, k·p interpolation between the k-points): 47 s on 4 vCPUs (Intel Xeon).", "r²SCAN+rVV10 single point with independent-particle optics (8 atoms, 75 k-points, 1 k-point for the optics, 15 empty bands): 44 s on 4 vCPUs (Intel Xeon).", "Together these used 14 vCPU-minutes."]}}